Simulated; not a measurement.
{"material": "amorphous Co₅₆Fe₂₂Nb₁₇B₅", "nominal_atomic_percent": {"B": 5.0, "Co": 56.0, "Fe": 22.0, "Nb": 17.0}, "how_its_cells_were_made": "The learned potential PET-OMat-S 1.0 cooled 4 melts of about 100 atoms (starting temperature 3200 to 3500 K) at 89 to 96 K/ps, with its pressure corrected to DFT's, to 45% of their starting temperature, and then to 300 K in a few ps. VASP, in r²SCAN at one k-point, with collinear spin from a ferromagnetic start, then relaxed each glass's atoms and volume at 0 K. So fast a quench leaves more disorder than a real glass has, and the composition may really crystallise or unmix.", "cell": "Number 1 of 3. One cell's values scatter about the glass's.", "atoms_in_the_cell": {"B": 5, "Co": 56, "Fe": 22, "Nb": 17}, "structure": {"method": "A learned potential's quench, relaxed in r²SCAN by VASP.", "cubic_cell_side_angstrom": 10.632, "positions_angstrom": {"B": [[4.67, 2.43, 7.22], [4.02, 6.86, 1.21], [7.28, 4.8, 4.9], [1.74, 3.66, 2.87], [6.53, 1.34, 9.89]], "Co": [[3.94, 7.05, 6.11], [8.0, 8.41, 9.6], [0.72, 6.27, 8.92], [4.42, 10.63, 4.7], [0.03, 7.3, 5.35], [4.69, 3.4, 1.05], [3.93, 2.19, 5.4], [5.53, 4.26, 3.32], [4.14, 5.28, 10.27], [5.12, 0.86, 8.47], [9.03, 2.03, 1.97], [9.04, 0.47, 6.36], [9.18, 5.25, 4.45], [0.02, 3.88, 1.57], [6.79, 5.8, 9.61], [5.99, 3.44, 5.75], [0.79, 5.51, 3.07], [6.09, 9.56, 9.1], [6.25, 3.63, 10.09], [1.45, 2.22, 8.79], [10.34, 0.88, 4.33], [0.61, 9.93, 5.97], [9.09, 9.19, 4.8], [3.75, 6.94, 8.39], [8.46, 4.15, 8.77], [10.31, 6.37, 0.78], [1.07, 8.9, 1.12], [2.21, 7.21, 2.11], [7.67, 7.03, 0.95], [9.42, 8.53, 1.11], [5.69, 8.07, 2.0], [9.91, 10.55, 2.02], [0.31, 4.04, 7.63], [9.06, 6.37, 9.43], [7.77, 8.71, 2.92], [7.32, 9.3, 6.63], [0.05, 1.72, 0.11], [2.05, 5.8, 6.9], [2.8, 9.02, 5.41], [2.49, 7.5, 10.27], [3.82, 9.03, 0.87], [2.14, 0.47, 4.47], [0.19, 0.06, 8.17], [5.71, 5.63, 1.33], [1.71, 5.46, 0.51], [5.87, 1.87, 3.92], [3.48, 8.98, 3.18], [0.06, 8.35, 9.67], [2.33, 4.62, 8.96], [2.49, 0.1, 1.91], [1.66, 2.67, 4.64], [0.9, 1.69, 2.44], [5.74, 5.92, 5.33], [7.68, 3.41, 3.52], [2.58, 3.35, 6.96], [3.89, 2.77, 9.12]], "Fe": [[0.66, 4.68, 5.38], [4.65, 9.27, 6.96], [6.74, 2.66, 8.09], [10.1, 3.21, 3.74], [2.17, 6.91, 4.49], [7.06, 6.24, 3.23], [5.38, 7.58, 10.28], [7.88, 0.37, 8.49], [9.64, 2.08, 8.4], [5.43, 10.42, 2.6], [8.08, 7.1, 5.43], [9.56, 7.11, 3.04], [6.57, 2.11, 1.62], [8.32, 2.17, 10.35], [0.53, 1.88, 6.44], [9.69, 5.86, 7.03], [3.81, 9.34, 9.11], [9.56, 10.38, 10.14], [10.54, 4.13, 9.93], [3.31, 4.99, 2.14], [7.36, 5.16, 7.03], [4.44, 6.72, 3.43]], "Nb": [[2.27, 2.96, 0.49], [3.64, 2.14, 2.91], [4.49, 0.87, 0.27], [8.22, 4.54, 1.18], [0.78, 9.11, 3.56], [5.9, 8.59, 4.69], [7.87, 0.58, 3.77], [9.46, 8.6, 7.49], [1.77, 8.37, 7.64], [3.4, 4.59, 4.78], [6.2, 0.82, 6.22], [1.82, 10.5, 10.06], [2.92, 0.61, 7.13], [7.24, 10.19, 0.74], [8.65, 2.98, 5.98], [6.26, 7.36, 7.62], [4.76, 4.74, 7.66]]}}, "density": {"method": "The volume that VASP's r²SCAN gave after the learned potential's quench.", "known_error": "Against 31 measured amorphous metals it was 3% high on average, and its root-mean-square error in a change was 9%.", "g_per_cm3": 8.51}}